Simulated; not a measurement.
{"formula": "Ca2Cu", "space_group": "Pnma", "property": "surface energy and work function", "of": {"face": "(0 0 1)", "termination": "Ca, with Ca at 1.06 Å and Cu at 2.16 Å beneath it as cut"}, "method": {"name": "r²SCAN+rVV10 on a slab", "program": "dft", "known_error": "In our r²SCAN tests, work functions were 0.2 eV too low on average and up to 0.7 (37 faces of 16 crystals), and five elements' mean surface energies within 21% of measurement; compounds' are untested."}, "notes": ["The surface stress is rough: in our test on one face of a metal, it went from 0.8 to 1.9 N/m with the mesh and the thickness.", "Layers, chains or molecules can stay where the learned potential left them, with forces under the limit, so the outer atoms' moves are unsure.", "The cut breaks no bond between nearest neighbours.", "The slab is bare and stoichiometric. A learned potential (PET-OMat) chose its cut and starting positions, from which r²SCAN+rVV10 relaxed it. A reconstruction may have been missed, and no other thickness was tried."], "structure": {"cell": {"a": 6.053, "b": 4.128, "c": 14.454}, "sites": [["Ca", "4c", 0.1326, 0.25, 0.1646], ["Ca", "4c", 0.3649, 0.25, 0.909], ["Cu", "4c", 0.3952, 0.25, 0.5152]], "relaxed_in": "r²SCAN+rVV10", "starting_structure": "a calculated one from the Materials Project", "slab": {"atoms": 12, "thickness_A": 14.5, "surface_cell": {"a": 4.13, "b": 6.05, "gamma": 90.0}}}, "values": {"surface_energy_J_per_m2": 0.51, "cleavage_energy_meV_per_A2": 63.2, "work_function_eV": 2.95, "tensile_surface_stress_averaged_over_directions_N_per_m": 0.0, "outer_atoms_move_out_from_slab_middle_A": {"Ca": -0.02}}, "ground_state": {"method": "r²SCAN+rVV10", "program": "dft", "energy_above_hull_meV_per_atom": 0, "magnetic_order": "none"}, "run_times": {"this_property": ["The learned potential PET-OMat, first guess at the structure, which DFT may not use (12 atoms): 17 s on 4 vCPUs (AMD EPYC).", "The learned potential PET-OMat, screening and relaxations of candidate slabs, 3 runs (at most 112 atoms): from 48 s (1 face) to 3.2 min (14 faces) on 16 vCPUs (AMD EPYC), summing to 4.8 min.", "r²SCAN+rVV10 relaxation in a fixed cell, 4 runs (cell with vacuum): from 26 s (12 atoms, 54 k-points, 4 steps) to 72 s (24 atoms, 27 k-points, 4 steps) on 16 vCPUs (AMD EPYC), summing to 2.9 min.", "r²SCAN+rVV10 single point, 7 runs: from 21 s (12 atoms, 630 k-points) to 96 s (24 atoms, 56 k-points, cell with vacuum) on 16 vCPUs (AMD EPYC), summing to 5.1 min.", "Together these used 3.4 vCPU-hours.", "These runs were for 4 cuts of its faces together."]}}